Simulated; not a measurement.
{"formula": "In2GeSe", "space_group": "I-42d", "property": "point defect", "of": {"defect": "Se on In's site"}, "method": {"name": "r²SCAN+rVV10 supercell at one k-point, searched from several starting structures in PBEsol, corrected for its size, and set against HSE06's band edges", "program": "VASP 6.6.1, with our DFT code for the band edges and the permittivity, and pydefect 0.10.1 for the correction", "known_error": "This sort of defect wasn't checked systematically, but donors' levels deeper than 0.1 eV were 0.4 eV from measured ones on average, and anion vacancies' 0.6 eV; formation energies were 0.5 eV off for Schottky and Frenkel pairs, nearly all in halides, and a like calculation of neutral oxygen vacancies was 0.8 eV off."}, "caution": "Some of these results are doubtful; see the notes after them.", "values": {"host_band_gap_eV": 0.49, "stable_charges": [1, 0, -1], "transition_levels": [{"charges": "+1/0", "above_valence_band_eV": 0.04, "below_conduction_band_eV": 0.45}, {"charges": "0/-1", "above_valence_band_eV": 0.48, "below_conduction_band_eV": 0.01}], "formation_energy_with_fermi_level_at_valence_band_top_eV": {"+3": 3.13, "+2": 2.69, "+1": 2.42, "0": 2.46, "-1": 2.94}, "formation_energy_with_fermi_level_in_mid_gap_eV": 2.46, "growth_for_these_energies": {"favours_the_defect": "most", "chemical_potentials_from_elements_at_0_K_eV": {"Se": -1.31, "In": 0.0}, "in_equilibrium_with": ["the phases into which the crystal would decompose, in its place", "elemental In", "solid InSe from the Materials Project"]}, "unpaired_electrons": {"+1": 0, "0": 1, "-1": 0}}, "structure": {"cell": {"a": 6.122, "c": 12.458}, "sites": [["In", "8d", 0.2283, 0.25, 0.125], ["Ge", "4a", 0, 0, 0], ["Se", "4b", 0, 0, 0.5]], "relaxed_in": "r²SCAN+rVV10", "starting_structure": "a calculated one from the Alexandria database"}, "ground_state": {"method": "r²SCAN+rVV10", "program": "our DFT code", "energy_above_hull_meV_per_atom": 15, "magnetic_order": "none"}, "notes_on_the_results": {"notes": ["Charges from +3 to −1 were calculated, in a supercell of 48 atoms whose images lie 11.5 Å apart. There, at one mean-value k-point, away from Γ, VASP relaxed 19 defect structures with PBEsol, and then, with r²SCAN+rVV10, the best at each charge that the defect held. A relaxation stops, often at its first step in the second functional, once it is predicted to gain under 4 meV more in the first or 8 meV in the second, and that gain is counted. One that runs out of steps may have up to 50 meV left. The size correction (after Kumagai and Oba) uses a static permittivity of 15.5 to 17.1 by axis, from our DFT code's perturbation theory with r²SCAN. That functional gives this crystal a direct gap of only 0.24 eV, so the permittivity is a rough one, from a coarse k-mesh that avoids the points of high symmetry.", "Aligned by the mean electrostatic potential, HSE06's valence-band top lies 0.12 eV below r²SCAN+rVV10's, and its conduction-band bottom 0.15 eV above r²SCAN+rVV10's, whose gap is 0.21 eV with the supercell's settings. Unless it is said below, a deep level stays put while those edges move, so its depth changes by that edge's shift.", "At a charge of +1, it has 2 Ge at 2.44 Å and 1 Se at 2.95 Å, where In had 2 Ge at 2.59 Å and 2 Se at 2.74 Å (of which 1 Se is now 3.06 Å away). At a charge of 0, with one unpaired electron and 30% of the atoms' spin on one Se, it has 2 Ge at 2.41 Å, where In had 2 Ge at 2.59 Å and 2 Se at 2.74 Å (of which 2 Se are now 3.10 to 3.59 Å away), and lies 1.0 Å off the site. At a charge of −1, it has 2 Ge at 2.39 to 2.42 Å, where In had 2 Ge at 2.59 Å and 2 Se at 2.74 Å (of which 2 Se are now 3.14 to 3.48 Å away), and lies 0.9 Å off the site.", "These energies put the crystal 15 meV per atom above its competing phases of other formulas, which is within the functional's error, so it is taken as level with them, which narrows the chemical potentials' range or fixes them.", "Not every starting structure settled in the search for a distortion that traps an electron at a charge of +1, so a lower state at a charge of 0 may have been missed.", "These further numbers aren't settled. At a charge of 0 the search for a trapped electron found one that is bound by 0.17 eV, but its level reached the gap's other edge, where this method can't follow it. The distortion that traps the electron costs 0.13 eV, so that its light would peak at 0.19 eV.", "At a charge of +3 and +2, where it isn't stable, the last carriers may be the band's own, which only so small a cell holds near the defect. The level (+1/0) lies inside r²SCAN's own valence band, and would leave the gap if it moved with that edge to HSE06's. The level (0/−1) lies inside r²SCAN's own conduction band, and would leave the gap if it moved with that edge to HSE06's. The level (+1/0) lies so near the valence-band top that the charge +1 may not be stable. The level (0/−1) lies so near the conduction-band bottom that the charge −1 may not be stable. Only the nearest neighbours are listed, so longer bonds may be left out.", "The remaining notes are on the crystal's structure and ground state.", "In r²SCAN+rVV10, a gap as narrow as this crystal's is often half the real one, or less."]}, "run_times": {"this_property": ["Our DFT code, r²SCAN single point, 2 runs (8 atoms): 6 s (36 k-points) and 12 s (200 k-points) on 4 vCPUs (AMD EPYC).", "Our DFT code, r²SCAN single point with band energies, 4 runs (8 atoms): from 7 s (75 k-points, bands at 4 k-points) to 19 s (5×5×5 k-mesh, bands at 70 k-points) on 4 vCPUs, summing to 47 s.", "Our DFT code, HSE06 single point with band energies, 2 runs (8 atoms, 75 k-points): 56 s (bands at 1 k-point) and 68 s (bands at 3 k-points) on 16 vCPUs (AMD EPYC).", "Our DFT code, r²SCAN DFPT permittivity and Born charges with their ground state (8 atoms, 32 k-points): 7.5 min on 4 vCPUs (Intel Xeon 6975P-C).", "Our DFT code, r²SCAN DFPT Γ-point phonons with their ground state (8 atoms, 32 k-points): 12 min on 4 vCPUs (Intel Xeon 6975P-C).", "pydefect, finite-size charge corrections, 26 runs: 2 to 3 s each on 4 vCPUs, summing to 63 s.", "Its runs, timed or not, include those on the perfect crystal, and any on an element, but not those behind its hull of competing phases."]}}